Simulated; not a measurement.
{"formula": "Na3Sc2TiS6", "space_group": "C2/m", "property": "band gap", "method": {"name": "HSE06, without phonons or spin–orbit coupling", "program": "dft", "known_error": "In our tests on 44 magnetic insulators of 3d metals, HSE06 missed the measured gap, mostly an edge of absorption, by 0.7 eV on average, and was usually too wide."}, "notes": ["Whether the gap is direct is judged in the zone of the magnetic cell, which is twice as large as the crystal's primitive cell and folds its bands.", "HSE06 can hold up moments and open a false gap in a compound that is really a metal, as many with one d electron or a mixed valence are.", "The remaining notes are on the crystal's structure and ground state.", "r²SCAN can choose the wrong magnetic order, or give one to a crystal that really has none."], "structure": {"cell": {"a": 6.434, "b": 11.162, "c": 6.898, "beta": 107.88}, "sites": [["Na", "2a", 0, 0, 0], ["Na", "4g", 0, 0.3325, 0], ["Sc", "4h", 0, 0.1691, 0.5], ["Ti", "2d", 0, 0.5, 0.5], ["S", "4i", 0.247, 0, 0.7124], ["S", "8j", 0.237, 0.3363, 0.717]], "relaxed_in": "r²SCAN", "starting_structure": "a calculated one from the Alexandria database"}, "values": {"band_gap_eV": 1.93, "gap_type": "indirect, but nearly direct", "least_direct_gap_eV": 1.95, "sizes_of_the_largest_moments_within_atomic_spheres_μB": {"Ti": 0.81}}, "ground_state": {"method": "r²SCAN", "program": "dft", "energy_above_hull_meV_per_atom": 13, "band_gap_eV": 0.47, "magnetic_order": "antiferromagnetic"}, "run_times": {"this_property": ["HSE06 single point with band energies (24 atoms, 18 k-points, bands at 7 k-points, spin-polarised): 99 s on 16 vCPUs (Intel Xeon)."]}}